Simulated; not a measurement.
{"formula": "SrIrPd2Ga4", "space_group": "R-3m", "property": "Bader charges", "method": {"name": "r²SCAN, with Bader's analysis of the density", "program": "our DFT code", "known_error": "In our tests on over 100 crystals, our DFT code's and VASP's mean charges of an element differed by 0.01 e in the median, and by about 0.3 e at most, in perchlorates, where our DFT code's match a calculation with all the electrons."}, "notes": ["Sites are numbered by element in the order of the structure's list, and are given only where an element's atoms differ by 0.05 e or more.", "A Bader charge is not an oxidation state: in a salt it's usually smaller, and in an alloy it also counts how the atoms share the space.", "Our own script averages the atoms' charges, and gives any maximum of the density on a bond between two like atoms of a non-metal or metalloid to those atoms.", "Electrons between the atoms, as in an electride, count as an atom's unless the density has a maximum there.", "The values leave out spin–orbit coupling."], "structure": {"cell": {"a": 4.25, "c": 28.352}, "sites": [["Sr", "3a", 0, 0, 0], ["Ir", "3b", 0, 0, 0.5], ["Pd", "6c", 0, 0, 0.2304], ["Ga", "6c", 0, 0, 0.1355], ["Ga", "6c", 0, 0, 0.4072]], "relaxed_in": "r²SCAN", "starting_structure": "a calculated one from the Alexandria database"}, "values": {"mean_charges_e": {"Sr": 1.37, "Ir": -1.08, "Pd": -0.72, "Ga": 0.29}, "charges_of_unlike_sites_e": {"Ga1": 0.65, "Ga2": -0.07}, "mean_basin_volumes_Å3": {"Sr": 20.6, "Ir": 19.1, "Pd": 20.6, "Ga": 16.7}}, "ground_state": {"method": "r²SCAN", "program": "our DFT code", "energy_above_hull_meV_per_atom": 100, "magnetic_order": "none"}, "run_times": {"this_property": ["Our DFT code, r²SCAN single point with Bader charges (8 atoms, 722 k-points): 27 s on 4 vCPUs (AMD EPYC)."]}}